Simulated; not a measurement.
{"title": "GeH₄(g) → GeH₃* + H*, at an adatom and the nearest rest atom (bare Ga and bare Ga) on GaN(0001)-2×2 with Ga adatoms", "sort": "dissociative adsorption", "process": "epitaxy on GaN from the vapour, or its doping, pretreatment or contamination", "equation": "GeH₄(g) → GeH₃* + H*", "surface": "GaN(0001)-2×2 with Ga adatoms: the face that ends in Ga, with one adatom over a second-layer atom (the T4 site) and one rest atom in each 2×2 unit. It is clean. The site is an adatom and the nearest rest atom (Ga and Ga), which are bare. In the equation, * marks a group on the surface.", "molecules": ["germane"], "series": [{"series": "dissociative adsorption, as the reaction changes (crystal: GaN; face: (0001)-2×2 with metal adatoms; cover of the other sites: none; at an adatom and the nearest rest atom (bare Ga and bare Ga))", "what_changes": "the reaction", "here": "GeH₄(g) → GeH₃* + H*"}, {"series": "dissociative adsorption, as the crystal changes (reaction: GeH₄(g) → GeH₃* + H*; face: (0001)-2×2 with metal adatoms; cover of the other sites: none; site: an adatom and the nearest rest atom)", "what_changes": "the crystal", "here": "GaN, at an adatom and the nearest rest atom (bare Ga and bare Ga)"}, {"series": "dissociative adsorption, as the face changes (reaction: GeH₄(g) → GeH₃* + H*; crystal: GaN; cover of the other sites: none)", "what_changes": "the face", "here": "(0001)-2×2 with metal adatoms, at an adatom and the nearest rest atom (bare Ga and bare Ga)"}], "method": {"slab": "The slab has 8 atomic layers, and was built at the bulk's r²SCAN+rVV10 lattice constants. Its lowest two layers are held, as is the underside's ending of H on three dangling bonds in four and BF₃ on the fourth. The top's reconstruction and cover were chosen, and weren't tested against others. For this record DFT relaxed all but the 45 held atoms of the slab's 120 (Ga₅₁B₃N₄₈H₉F₉), in a periodic cell of 11.01 by 11.01 Å at 120° (1.05 nm²) that is 30 Å high.", "dft": "Plane-wave PAW DFT in our DFT code, with a cutoff of 570 eV (around which the plane waves fade out), a 2×2 mesh of k-points shifted from Γ by 0.5 and 0.5 of a step, Gaussian smearing of 0.02 eV and a dipole correction. Each gas is one molecule in a box, at the same cutoff. Structures were converged on r²SCAN+rVV10's own forces, to 0.03 eV/Å unless a doubt says otherwise, by our optimiser, in which a learned potential only chooses the next point. Each energy is then a single point with a search for lower electronic states, magnetic ones included. The values in HSE06-D3(BJ), rev-vdW-DF2 and RPBE are such single points on r²SCAN+rVV10's structures, and not those methods' own minima or saddles. RPBE has no dispersion term, so can put a state that dispersion binds, as it does a large adsorbed molecule, far too high.", "search": "Paths were searched with the potential PET-MAD (PET-MAD-S 1.6, learned from r²SCAN without spin), with D3(BJ) added. From 2 choices of reacting atoms it relaxed 336 poses with the bonds half made, tried to climb from 50 of them to saddles, and drove the bonds from 30 other starts, and found 27 paths, repeats included. The choices were of these sorts: GeH₃ goes to the Ga adatom and H to the Ga rest atom; GeH₃ goes to the Ga rest atom and H to the Ga adatom. 2 of the lowest paths were then tried in DFT. The record gives one that runs downhill from the gas if there is one, and otherwise the lowest, preferring those without side reactions. Each saddle has a negative curvature in DFT, and was followed down on both sides. A lower path, or another reaction altogether, may exist. Any barrier between the gas and the path's start wasn't searched for in DFT.", "zero_point_terms": "They are harmonic, from the vibrations of 13 atoms at and around the reacting bonds, with all the others held. Each is for r²SCAN+rVV10's own states, and needn't suit a method whose value is between others.", "warnings": "The optimiser's points go through the program's interface for dynamics, which can warn of a trajectory's energy whenever the search jumps to an unrelated structure. A real change of electronic state at a given structure shows against its single point, and is then listed as a doubt."}, "known_errors": ["This sort of step missed our check against measurements. Against 3 measured activation energies of hydrides' and HCl's sticking on Si(001) and Ge(001), with zero-point terms added and the lowest of our mechanisms for each, r²SCAN+rVV10 was off by 0.33 eV on average (98% of their mean size), and too low in each. On the same structures the error was 0.26 eV (77%) in HSE06-D3(BJ), 0.21 eV (62%) in rev-vdW-DF2, 0.19 eV (57%) in RPBE. An apparent activation energy of sticking is only a rough measure of the saddle's energy from the gas.", "In 94 random steps of this kind, a second search with two to four times the tries found a path more than 0.1 eV lower, or one with no barrier, in 6, where barriers averaged 1.0 eV. Six slower ones hadn't ended, and neither search can find a mechanism that wasn't among its routes.", "On our structures, mostly of non-metals, VASP's single points repeated 133 of r²SCAN+rVV10's barriers to 0.008 eV on average (1% of their mean size), and 159 reaction energies to 0.012 eV (1%). A finer k-mesh moved such values by under 0.01 eV on average (under 1%), and by 0.17 eV at most.", "Energies are electronic ones, extrapolated to no smearing, with no zero-point, thermal or entropy terms and no spin–orbit coupling. They hold for this slab and coverage, and the slab's size wasn't varied for this case."], "reacting_bonds": {"site_and_mechanism": "GeH₃ goes to the Ga rest atom and H to the Ga adatom", "bonds_to_form": ["Ge121–Ga3", "H122–Ga119"], "bonds_to_break": ["Ge121–H122"]}, "outcome": "One saddle was found on the path.", "values": [{"quantity": "barrier", "definition": "The energy of the saddle less that of the path's start.", "eV": {"r²SCAN+rVV10": 0.59, "HSE06-D3(BJ)": 0.58, "rev-vdW-DF2": 0.54, "RPBE": 0.63}, "agreement": "The slab's 3 methods with dispersion span 0.05 eV, or 8% of r²SCAN+rVV10's value.", "zero_point_term_to_add_eV": {"r²SCAN+rVV10": -0.1}}, {"quantity": "saddle's energy from the gas", "definition": "The energy of the saddle less that of the reactants apart. It's negative where the saddle lies below the gas's level.", "eV": {"r²SCAN+rVV10": 0.01, "HSE06-D3(BJ)": -0.09, "rev-vdW-DF2": 0.1, "RPBE": 0.75}, "agreement": "The slab's 3 methods with dispersion disagree on the sign, and span 0.19 eV.", "zero_point_term_to_add_eV": {"r²SCAN+rVV10": -0.07}}, {"quantity": "reverse barrier", "definition": "The energy of the saddle less that of the path's end.", "eV": {"r²SCAN+rVV10": 1.71, "HSE06-D3(BJ)": 1.8, "rev-vdW-DF2": 1.6, "RPBE": 1.59}, "agreement": "The slab's 3 methods with dispersion span 0.20 eV, or 12% of r²SCAN+rVV10's value.", "zero_point_term_to_add_eV": {"r²SCAN+rVV10": -0.1}}, {"quantity": "largest rise", "definition": "Each method's own largest rise from one state to a later one, between the reactants and the products, among the states that it calculated. In r²SCAN+rVV10 it's from the path's start to the saddle.", "eV": {"r²SCAN+rVV10": 0.59, "HSE06-D3(BJ)": 0.58, "rev-vdW-DF2": 0.54, "RPBE": 0.75}, "agreement": "The slab's 3 methods with dispersion span 0.05 eV, or 8% of r²SCAN+rVV10's value.", "zero_point_term_to_add_eV": {"r²SCAN+rVV10": -0.1}}, {"quantity": "adsorption energy", "definition": "The energy of the path's start less that of the reactants apart. It's negative where the gas binds, before it reacts. Only places near the reacting sites were searched.", "eV": {"r²SCAN+rVV10": -0.58, "HSE06-D3(BJ)": -0.67, "rev-vdW-DF2": -0.44, "RPBE": 0.11}, "agreement": "The slab's 3 methods with dispersion agree on the sign, and span 0.23 eV, or 40% of r²SCAN+rVV10's value. RPBE, without dispersion, has the opposite sign to r²SCAN+rVV10.", "zero_point_term_to_add_eV": {"r²SCAN+rVV10": 0.02}}, {"quantity": "reaction energy", "definition": "The energy of the path's end less that of the reactants apart. It's negative where the step releases energy. The product is the minimum in which this path ends, and may not be the lowest.", "eV": {"r²SCAN+rVV10": -1.7, "HSE06-D3(BJ)": -1.88, "rev-vdW-DF2": -1.5, "RPBE": -0.85}, "agreement": "The slab's 3 methods with dispersion agree on the sign, and span 0.38 eV, or 22% of r²SCAN+rVV10's value. RPBE, without dispersion, has the same sign as r²SCAN+rVV10.", "zero_point_term_to_add_eV": {"r²SCAN+rVV10": 0.02}}], "rate_constants": {"about": "log₁₀ of rates in s⁻¹ over one saddle at one site, by harmonic transition-state theory. Each takes its method's energies, and r²SCAN+rVV10's quantum vibrations of the atoms that the zero-point terms cover, with those under 50 cm⁻¹ raised to that. The spread is that of the methods with dispersion. It isn't the whole error, since tunnelling, other paths, anharmonic motion and the other atoms' entropy are left out. None is given where a barrier is too low for the theory, or from a molecule that the method binds by under 3kT. They haven't been checked against measurements, and aren't rates of growth or etching.", "tables": [{"of": "From the gas over the saddle. It's for a free site and an ideal gas at 1 Torr, and holds while adsorbed molecules mostly desorb again. None is given where they would mostly fill the site.", "rates": [{"celsius": 700, "log10_per_second": {"r²SCAN+rVV10": 3.5, "HSE06-D3(BJ)": 4.0, "rev-vdW-DF2": 3.1, "RPBE": -0.3}, "spread_in_decades": 0.9}, {"celsius": 900, "log10_per_second": {"r²SCAN+rVV10": 3.6, "HSE06-D3(BJ)": 4.0, "rev-vdW-DF2": 3.3, "RPBE": 0.5}, "spread_in_decades": 0.7}, {"celsius": 1100, "log10_per_second": {"r²SCAN+rVV10": 3.7, "HSE06-D3(BJ)": 4.1, "rev-vdW-DF2": 3.4, "RPBE": 1.0}, "spread_in_decades": 0.7}]}, {"of": "From the path's start over the saddle. The molecule can desorb instead, so this doesn't rank gases by how readily they react.", "rates": [{"celsius": 700, "log10_per_second": {"r²SCAN+rVV10": 10.0, "HSE06-D3(BJ)": 10.0, "rev-vdW-DF2": 10.3, "RPBE": null}, "spread_in_decades": 0.3}, {"celsius": 900, "log10_per_second": {"r²SCAN+rVV10": 10.5, "HSE06-D3(BJ)": 10.5, "rev-vdW-DF2": 10.7, "RPBE": null}, "spread_in_decades": 0.2}, {"celsius": 1100, "log10_per_second": {"r²SCAN+rVV10": 10.8, "HSE06-D3(BJ)": 10.8, "rev-vdW-DF2": 11.0, "RPBE": null}, "spread_in_decades": 0.2}]}, {"of": "Backwards from the path's end over the saddle.", "rates": [{"celsius": 700, "log10_per_second": {"r²SCAN+rVV10": 5.3, "HSE06-D3(BJ)": 4.8, "rev-vdW-DF2": 5.9, "RPBE": 5.9}, "spread_in_decades": 1.1}, {"celsius": 900, "log10_per_second": {"r²SCAN+rVV10": 6.8, "HSE06-D3(BJ)": 6.4, "rev-vdW-DF2": 7.3, "RPBE": 7.3}, "spread_in_decades": 0.9}, {"celsius": 1100, "log10_per_second": {"r²SCAN+rVV10": 7.8, "HSE06-D3(BJ)": 7.5, "rev-vdW-DF2": 8.3, "RPBE": 8.3}, "spread_in_decades": 0.8}]}]}, "notes": ["The first search's path had its top at +0.59 eV from the reactants apart in r²SCAN+rVV10, and a saddle at which none of the step's bonds was clearly changing. So the search was repeated from another seed. This record gives the second path. The first's last energy is -0.96 eV."], "states": {"about": "All of these are r²SCAN+rVV10's, unless a key names another method. An atom's number is its place in the cell, and a bonded neighbour is any atom within about 1.3 times the sum of the covalent radii, which at a saddle can be a mere contact. Energies count from the surface before the step, with any arriving gas far away. An imaginary wavenumber is from DFT's curvature along a direction that the optimiser's model gave, so its size is a lower limit. Stiff vibrations are the harmonic ones above 1300 cm⁻¹, of the atoms around the reacting bonds alone. A slab's gap and edges are those of the whole thin slab at its k-points, surface states and underside included, so they aren't the material's own. Those points omit Γ, so they can overstate even the slab's gap, and serve only to compare states. Where a molecule has no bound empty level, its LUMO is a state of its box. The dipole is the whole cell's, and is positive where its positive end is on top.", "in_order": [{"state": "the surface before the step", "is": "a minimum", "bonded_neighbours_Å": {"Ga3": "N17 1.89, N13 1.89, N15 1.89", "Ga119": "Ga4 2.45, Ga6 2.45, Ga1 2.45"}, "bader_charges_e": {"Ga3": 1.59, "Ga119": 0.02}, "gap_eV": {"r²SCAN+rVV10": 1.21, "HSE06-D3(BJ)": 1.7}, "band_edges_from_the_vacuum_eV": {"r²SCAN+rVV10": {"highest_filled": -4.92, "lowest_empty": -3.71}, "HSE06-D3(BJ)": {"highest_filled": -5.01, "lowest_empty": -3.32}}, "dipole_e_Å": 1.11}, {"state": "the arriving gas", "is": "a molecule of GeH₄", "lengths_Å": {"Ge121–H122": 1.52}, "stiff_vibrations_per_cm": [2165, 2175, 2175, 2176], "bonded_neighbours_Å": {"Ge121": "H122 1.52, H124 1.52, H125 1.52, H123 1.52", "H122": "Ge121 1.52"}, "bader_charges_e": {"Ge121": 1.32, "H122": -0.33}, "homo_lumo_gap_eV": {"r²SCAN+rVV10": 8.5, "HSE06-D3(BJ)": 8.66}}, {"state": "the path's start", "is": "a minimum", "energy_eV": -0.58, "lengths_Å": {"Ge121–Ga3": 3.41, "H122–Ga119": 3.67, "Ge121–H122": 1.56}, "stiff_vibrations_per_cm": [2058, 2165, 2190, 2195], "bonded_neighbours_Å": {"Ga3": "H122 1.85, N15 1.90, N17 1.90, N13 1.91", "Ga119": "Ga4 2.44, Ga6 2.45, Ga1 2.45", "Ge121": "H124 1.52, H123 1.52, H125 1.52, H122 1.56", "H122": "Ge121 1.56, Ga3 1.85"}, "bader_charges_e": {"Ga3": 1.6, "Ga119": -0.01, "Ge121": 1.35, "H122": -0.43, "sum over the atoms from the gas": 0.02}, "gap_eV": {"r²SCAN+rVV10": 1.21, "HSE06-D3(BJ)": 1.7}, "dipole_e_Å": 1.36, "other_bonds_since_the_reactants": "Ga3–H122 formed"}, {"state": "the saddle", "is": "a saddle", "energy_eV": 0.01, "lengths_Å": {"Ge121–Ga3": 2.72, "H122–Ga119": 2.14, "Ge121–H122": 1.75}, "angles_deg": {"H122–Ge121–Ga3": 53, "Ge121–H122–Ga119": 136}, "imaginary_wavenumber_per_cm": 566, "stiff_vibrations_per_cm": [2053, 2119, 2132], "bonded_neighbours_Å": {"Ga3": "N17 1.94, N13 1.94, N15 1.95, Ge121 2.72", "Ga119": "Ga1 2.47, Ga6 2.48, Ga4 2.48", "Ge121": "H125 1.53, H123 1.53, H124 1.54, H122 1.75, Ga3 2.72", "H122": "Ge121 1.75"}, "bader_charges_e": {"Ga3": 1.47, "Ga119": 0.01, "Ge121": 0.99, "H122": -0.24, "sum over the atoms from the gas": -0.2}, "gap_eV": {"r²SCAN+rVV10": 1.16, "HSE06-D3(BJ)": 1.63}, "dipole_e_Å": 1.18}, {"state": "the path's end", "is": "a minimum", "energy_eV": -1.7, "lengths_Å": {"Ge121–Ga3": 2.44, "H122–Ga119": 1.83, "Ge121–H122": 3.35}, "stiff_vibrations_per_cm": [1371, 2071, 2080, 2102], "bonded_neighbours_Å": {"Ga3": "N15 1.98, N13 1.99, N17 2.00, Ge121 2.44", "Ga119": "H122 1.83, Ga4 2.45, Ga1 2.45, Ga6 2.87", "Ge121": "H124 1.53, H125 1.54, H123 1.54, Ga3 2.44", "H122": "Ga6 1.70, Ga119 1.83"}, "bader_charges_e": {"Ga3": 1.28, "Ga119": 0.28, "Ge121": 0.81, "H122": -0.45, "sum over the atoms from the gas": -0.7}, "gap_eV": {"r²SCAN+rVV10": 1.07, "HSE06-D3(BJ)": 1.55}, "dipole_e_Å": 1.07, "other_bonds_since_the_reactants": "Ga6–H122 formed"}]}, "structures": {"about": "Positions in Å of the reacting groups and the atoms that hold them, with the vacuum along +z. The slab is periodic in its plane, so two bonded atoms may be printed a cell apart. The minima and saddles are r²SCAN+rVV10's.", "the path's start": "Ga1 3.68 0.02 16.54; Ga3 0.92 1.59 16.22; Ga4 6.40 1.59 16.54; Ga6 3.68 3.16 16.54; N13 1.85 -0.02 15.80; N15 -0.94 1.59 15.80; N17 1.85 3.20 15.80; Ga119 4.60 1.59 18.19; Ge121 0.86 1.59 19.63; H122 0.93 1.58 18.07; H123 1.58 2.85 20.06; H124 -0.61 1.59 19.97; H125 1.58 0.32 20.06", "the saddle": "Ga1 3.67 0.00 16.48; Ga3 0.94 1.59 16.41; Ga4 6.37 1.59 16.49; Ga6 3.67 3.17 16.47; N13 1.84 -0.01 15.79; N15 -0.92 1.59 15.83; N17 1.84 3.19 15.79; Ga119 4.54 1.58 18.16; Ge121 1.05 1.59 19.13; H122 2.41 1.62 18.01; H123 1.53 2.84 19.86; H124 -0.48 1.58 19.14; H125 1.55 0.34 19.85", "the path's end": "Ga1 3.61 0.00 16.44; Ga3 0.90 1.58 16.59; Ga4 6.44 1.62 16.47; Ga6 3.66 3.15 16.35; N13 1.81 0.00 15.80; N15 -0.93 1.59 15.81; N17 1.83 3.17 15.81; Ga119 4.76 1.26 18.21; Ge121 0.98 1.58 19.03; H122 3.91 2.86 18.01; H123 1.79 2.76 19.58; H124 -0.41 1.69 19.67; H125 1.63 0.31 19.60"}, "run_times": ["relaxations with the learned potential PET-MAD and D3(BJ) (120 atoms): 30 s on 8 vCPUs (Intel Xeon).", "search for the step's paths with the learned potential PET-MAD and D3(BJ), 2 runs (125 atoms): 4,523 to 6,272 s each on 16 vCPUs (AMD EPYC, Intel Xeon).", "r²SCAN+rVV10 relaxation in our DFT code, with the learned potential PET-MAD choosing the steps, 5 runs (120 to 125 atoms): 101 to 439 s each on 16 vCPUs (AMD EPYC, Intel Xeon).", "r²SCAN+rVV10 single point in our DFT code, with a search for lower electronic states, 12 runs (120 to 125 atoms): 229 to 472 s each on 16 vCPUs (AMD EPYC, Intel Xeon).", "r²SCAN+rVV10 relaxation of a molecule in our DFT code, with the learned potential PET-MAD choosing the steps (5 atoms): 16 s on 8 vCPUs (AMD EPYC).", "r²SCAN+rVV10 single point of a molecule in our DFT code, with a search for lower electronic states (5 atoms): 28 s on 8 vCPUs (AMD EPYC).", "r²SCAN+rVV10 search for saddles and their ends in our DFT code, with the learned potential PET-MAD choosing the steps, 2 runs (125 atoms): 1,253 to 1,678 s each on 16 vCPUs (AMD EPYC).", "rev-vdW-DF2 single point of a molecule in our DFT code, with a search for lower electronic states (5 atoms): 17 s on 8 vCPUs (AMD EPYC).", "RPBE single point of a molecule in our DFT code, with a search for lower electronic states (5 atoms): 10 s on 8 vCPUs (AMD EPYC).", "HSE06-D3(BJ) single point of a molecule in our DFT code, with a search for lower electronic states (5 atoms): 20 s on 8 vCPUs (AMD EPYC).", "rev-vdW-DF2 single point in our DFT code, with a search for lower electronic states (120 atoms): 226 s on 16 vCPUs (AMD EPYC).", "RPBE single point in our DFT code, with a search for lower electronic states (120 atoms): 245 s on 16 vCPUs (AMD EPYC).", "HSE06-D3(BJ) single point in our DFT code, with a search for lower electronic states (120 atoms): 26 s on one H200.", "rev-vdW-DF2 single points on 3 structures in our DFT code, with a search for lower electronic states, 2 runs (125 atoms): 590 to 705 s each on 16 vCPUs (AMD EPYC, Intel Xeon).", "RPBE single points on 3 structures in our DFT code, with a search for lower electronic states, 2 runs (125 atoms): 668 to 1,453 s each on 16 vCPUs (Intel Xeon).", "HSE06-D3(BJ) single points on 3 structures in our DFT code, with a search for lower electronic states, 2 runs (125 atoms): 2,676 to 3,887 s each on 16 vCPUs (AMD EPYC, Intel Xeon).", "r²SCAN+rVV10 force constants by finite differences in our DFT code (5 atoms): 72 s on 8 vCPUs (AMD EPYC).", "r²SCAN+rVV10 force constants by finite differences in our DFT code, 7 runs (120 to 125 atoms): 1,246 to 1,913 s each on 16 vCPUs (AMD EPYC, Intel Xeon)."]}